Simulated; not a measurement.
{"formula": "TaNb14Ru", "space_group": "P4/mmm", "property": "optical response and colour of a metal", "method": {"name": "r²SCAN", "program": "dft", "known_error": "In our tests on 21 metals, its reflectance near 633 nm missed the measured one by 4 percentage points in the median, but by 19 to 28 in copper, TiN and AuAl₂, and in an earlier test by 38 in VN."}, "notes": ["The spectrum is that of independent particles, without local fields or spin–orbit coupling. The free electrons' damping isn't calculated, but taken as 0.1 eV. The transitions between bands are smeared by 0.1 eV, and their lifetimes, which would smooth peaks and dips, are left out.", "A reflectance is a flat surface's at normal incidence, and the colour is that of its mirror reflection in daylight. They and ε are means over polarisations. The film is free-standing and has that mean ε, and the sunlight is AM1.5G. The sphere is far smaller than the wavelength, and a value for a range is a mean over photon energy.", "The lowest plasmon is taken as the first energy at which ε₁ rises through zero with an ε₂ under 2, or under 5 if that zero is sharp. The strongest peak of energy loss can lie far higher. Over 8 eV ε₁ often grazes zero, so the plasmon can be many eV wide, and another zero could have counted. Its energy hasn't been tested against measurement."], "structure": {"cell": {"a": 6.569, "c": 6.553}, "sites": [["Ta", "1a", 0, 0, 0], ["Nb", "1b", 0, 0, 0.5], ["Nb", "1d", 0.5, 0.5, 0.5], ["Nb", "2e", 0, 0.5, 0.5], ["Nb", "2f", 0, 0.5, 0], ["Nb", "8r", 0.2536, 0.2536, 0.2468], ["Ru", "1c", 0.5, 0.5, 0]], "relaxed_in": "r²SCAN", "starting_structure": "a calculated one from the Alexandria database"}, "values": {"unscreened_plasma_energy_of_free_electrons_eV": 6.99, "polarisation_of_plasmon_and_onset": "none, as they are those of the mean ε", "lowest_plasmon_eV": 10.59, "interband_onset_eV": null, "reflectance_percent": {"450 nm": 59, "550 nm": 60, "633 nm": 60, "650 nm": 60}, "permittivity_at_633_nm": {"ε1": -3.7, "ε2": 26}, "interband_ε2": {"0.5 eV": 76, "0.75 eV": 33, "1 eV": 19, "1.25 eV": 19, "1.5 eV": 25, "2 eV": 25, "3 eV": 18, "5 eV": 19}, "plasmonic_quality_−ε1/ε2_at_633_nm": 0.15, "colour_CIELAB": {"L*": 82, "a*": 0, "b*": 2, "C*": 2}, "sunlight_absorbed_by_an_opaque_piece_percent": 31, "daylight_through_a_10_nm_film_percent": 18, "width_of_hyperbolic_range_eV": 0.0, "absorption_of_a_small_sphere_in_water_um2_per_um3": {"400 to 700 nm": 12, "700 to 1350 nm": 4.2}, "mean_interband_ε2_from_800_to_2500_nm": 29}, "ground_state": {"method": "r²SCAN", "program": "dft", "energy_above_hull_meV_per_atom": 7, "magnetic_order": "none"}, "notes_on_the_results": {"notes": ["The mean ε₁ first rises through zero at 3.70 eV, but with an ε₂ of 15 that is too damped to count as a plasmon. The lowest zero that is sharp, or has little loss, is the plasmon at 10.59 eV.", "Up to 8 eV, the mean ε₂ of the transitions between bands has local peaks of 25 at 2.0 eV and 22 at 4.7 eV. It is already over 1 at 0.3 eV, the lowest energy that is looked at, so no onset is given. A clear window, in which it stays under 1 just above the plasmon, is looked for only where the plasmon lies under 5 eV.", "Between 0.5 and 5 eV, a small sphere of it in water absorbs with its most prominent peak at 4.24 eV, where its cross-section for each volume is 27 μm² per μm³ and ε is −0.16 + 16i for the polarisation that absorbs most. The sphere's plasmon needs ε₁ near −3.5 and a small ε₂.", "From 3.68 eV to 3.87 eV, ε₁ is negative for one polarisation and positive for another. But to count as hyperbolic it has to be larger in size than ε₂ in both, and no such range is 0.05 eV wide. Within that stretch it comes nearest at 3.72 eV, where ε is 0.28 + 16i across c and −0.23 + 16i along c."]}, "run_times": {"this_property": ["r²SCAN single point with independent-particle optics (16 atoms, 200 k-points, 100-point k-mesh for the optics, 275 bands, k·p interpolation between the k-points): 3.7 min on 4 vCPUs (AMD EPYC)."]}}